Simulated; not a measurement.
{"material": "amorphous Si₅₅B₂₄Zn₁₂P₉ oxide", "family": "silicate glasses and oxynitrides", "design": {"base": "Si", "second": "B", "second_percent": 24, "third": "P", "third_percent": 9, "fourth": "Zn", "fourth_percent": 12, "nitrogen": 0}, "nominal_atomic_percent": {"B": 8.56, "O": 64.35, "P": 3.21, "Si": 19.61, "Zn": 4.28}, "method": "The learned potential PET-MAD-S 1.6 cooled 6 melts of about 102 atoms (starting temperature 4200 to 4500 K) at 120 K/ps, with its pressure corrected to DFT's, to 45% of their starting temperature, and then to 300 K in a few ps. r²SCAN+rVV10 then relaxed each glass's atoms and volume at 0 K. Springs kept the hot anions from pairing. So fast a quench leaves more disorder than a real glass has, and the composition may really crystallise or unmix. VASP then calculated the cells in r²SCAN+rVV10 at one k-point, without spin. A cell counts as relaxed if no force is over 0.15 eV/Å. A learned potential proposes how the ions follow a strain or a field, and directions in which it slides are pinned. That can leave one cell's modulus a fifth too high. The moduli are Voigt's averages, an upper bound. Neighbours are counted within 1.32 times the cation's usual distance to its three nearest anions, and their means are over the cations. The mean bond length averages each kind of bond's median. The formation energy is from the elements' crystals and molecules, whose runs had their own cutoff and k-meshes, with no correction. The electrons' responses are plain r²SCAN's. The spectrum is of independent electrons on a finer mesh, with the empty bands raised by HSE06's shift. Tauc's line is fitted where α is 30,000 to 200,000 per cm, and no gap is given where it ends well below the cells' lowest transitions. The index is at 633 nm, from ε∞ in a finite field, with that spectrum's dispersion.", "check_against_measurements": {"summary": "Against measurements on dense films and bulk glasses of oxides and oxynitrides, this method's mean error, and its root-mean-square error in a change, were: density 1% low and 5% (45 cases); Young's modulus 18% low and 21% (29 cases); index 1% high and 3% (34 cases); dielectric constant κ 3% low and 37% (76 cases); Tauc gap 13% low and 23% (31 cases, and 1 with no value). Over amorphous materials of all sorts, they were 1% high and 2% for 50 bond lengths, and 1% high and 13% for 53 coordination numbers. No formation energy or thermal conductivity was compared.", "properties": {"density": {"bar": "met", "least_change_taken_as_resolved": "12%"}, "Young's modulus": {"bar": "missed, with an error in a change of 21% (23% among films), against a bar of 11% and 64% for predicting no change", "least_change_taken_as_resolved": "26%"}, "refractive index": {"bar": "missed, with an error in a change of 4.1% among films, against a bar of 3.5% and 19% for predicting no change", "least_change_taken_as_resolved": "7%"}, "dielectric constant κ": {"bar": "missed, with an error in a change of 37% (45% among films), against a bar of 15% and 90% for predicting no change", "least_change_taken_as_resolved": "57%"}, "Tauc gap": {"bar": "missed, with an error in a change of 23%, against a bar of 9% and 39% for predicting no change", "least_change_taken_as_resolved": "26%"}, "mean bond length": {"bar": "missed, with an error in a change of 2.7% among films, against a bar of 2% and 22% for predicting no change", "least_change_taken_as_resolved": "4%"}, "mean coordination number": {"bar": "missed, with an error in a change of 13% (15% among films), against a bar of 10% and 69% for predicting no change", "least_change_taken_as_resolved": "17%"}}}, "density_g_per_cm3": {"mean": 2.415, "standard_error": 0.035, "cells": 6}, "youngs_modulus_gpa": {"mean": 48.478, "standard_error": 2.427, "cells": 6}, "refractive_index": {"mean": 1.496, "standard_error": 0.009, "cells": 4}, "static_dielectric_constant": {"mean": 4.544, "standard_error": 0.198, "cells": 4}, "tauc_gap_ev": {"mean": 6.033, "standard_error": 0.162, "cells": 4}, "mean_coordination": {"mean": 3.742, "standard_error": 0.023, "cells": 6}, "mean_bond_length_angstrom": {"mean": 1.604, "standard_error": 0.003, "cells": 6}, "formation_energy_ev_per_atom": {"mean": -2.659, "standard_error": 0.008, "cells": 6}, "reuss_lower_bound_on_youngs_modulus_gpa": 40.148, "neighbours": {"B": {"O": {"number": 3.019, "median_distance_angstrom": 1.367}}, "O": {"B": {"number": 0.401, "median_distance_angstrom": 1.367}, "P": {"number": 0.204, "median_distance_angstrom": 1.548}, "Si": {"number": 1.217, "median_distance_angstrom": 1.618}, "Zn": {"number": 0.25, "median_distance_angstrom": 1.96}}, "P": {"O": {"number": 4.0, "median_distance_angstrom": 1.548}}, "Si": {"O": {"number": 4.008, "median_distance_angstrom": 1.618}}, "Zn": {"O": {"number": 3.769, "median_distance_angstrom": 1.96}}}, "spectrum": {"note": "Near and below the gap it includes the defect states that so fast a quench leaves.", "photon_energy_ev": [5.0, 5.5, 6.0, 6.5, 7.0, 7.5, 8.0, 8.5, 9.0], "epsilon_2": [0.0, 0.007, 0.026, 0.044, 0.086, 0.176, 0.259, 0.301, 0.445]}, "notes_on_the_results": {"remarks": ["HSE06's highest filled and lowest empty levels at Γ, which may be a defect's, lie 5.83, 5.24, 5.43, 6.33 eV apart in the cells. It puts the six levels on each side of the gap 1.26 eV further apart, on average, than r²SCAN does.", "Tauc's line is fitted to the cells' mean r²SCAN spectrum of independent electrons, raised by that much, where α is 30,000 to 200,000 cm⁻¹. α first reaches 10,000 cm⁻¹ at 6.55 eV and 100,000 cm⁻¹ at 8.85 eV.", "The cells' own indices are 1.496, 1.516, 1.498, 1.472, and those cells' mean density is 2.395 g/cm³."]}, "run_times": ["melt and quench on the learned potential PET-MAD-S 1.6 (with VASP's single points, to correct its pressure), 6 runs (99 to 104 atoms): 5,603 to 8,614 s each on 4 vCPUs (AMD EPYC, Intel Xeon).", "r²SCAN+rVV10 relaxation in VASP, 6 runs (99 to 104 atoms): 625 to 1,661 s each on 16 vCPUs (AMD EPYC, Intel Xeon).", "r²SCAN response to a field in VASP, 4 runs (99 to 103 atoms): 1,483 to 2,272 s each on 16 vCPUs (AMD EPYC).", "r²SCAN response to a field in VASP (again, by damped steps, as the Born charges had missed their sum rule), 2 runs (101 to 103 atoms): 1,247 to 3,015 s each on 16 vCPUs (AMD EPYC, Intel Xeon).", "r²SCAN+rVV10 force constants in VASP, 4 runs (99 to 103 atoms): 1,136 to 1,792 s each on 16 vCPUs (AMD EPYC, Intel Xeon).", "r²SCAN+rVV10 elastic constants in VASP, 6 runs (99 to 104 atoms): 1,526 to 2,682 s each on 16 vCPUs (AMD EPYC, Intel Xeon).", "HSE06 levels in VASP, 4 runs (99 to 103 atoms): 176 to 202 s each on 16 vCPUs (AMD EPYC, Intel Xeon).", "r²SCAN optical spectrum in VASP, 4 runs (99 to 103 atoms): 472 to 792 s each on 16 vCPUs (AMD EPYC, Intel Xeon)."]}